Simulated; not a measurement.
{"formula": "Zr2Ru3Si4", "space_group": "C2/c", "property": "electric field gradients and quadrupole couplings", "method": {"name": "r²SCAN", "program": "dft", "known_error": "In our tests on 74 crystals, 83 quadrupole couplings of various elements lay typically 10% from the measured ones, and within 25% four times in five, though small ones can be far off."}, "notes": ["The gradients are for atoms at rest. Vzz is the tensor's principal value of largest size. A coupling is the size of eQVzz/h, for the isotope's tabulated quadrupole moment Q (Stone, IAEA, INDC(NDS)-0833, 2021). A site's number counts its element's sites in the structure's order."], "caution": "Some of these results are doubtful; see the notes after them.", "values": {"sites": {"Zr1": {"Vzz_1e21_V_per_m2": 3.91, "asymmetry": 0.89, "isotope": "91Zr", "quadrupole_coupling_size_MHz": 16.6, "highest_NQR_line_MHz": 4.48}, "Zr2": {"Vzz_1e21_V_per_m2": -4.37, "asymmetry": 0.22, "isotope": "91Zr", "quadrupole_coupling_size_MHz": 18.6, "highest_NQR_line_MHz": 5.52}, "Ru1": {"Vzz_1e21_V_per_m2": 4.74, "asymmetry": 0.95, "Vzz_axis": "at 82° to its shortest bond (to Si)", "isotope": "101Ru", "quadrupole_coupling_size_MHz": 52.7, "highest_NQR_line_MHz": 14.0}, "Ru2": {"Vzz_1e21_V_per_m2": -2.12, "asymmetry": 0.89, "Vzz_axis": "at 55° to its shortest bond (to Si)", "isotope": "101Ru", "quadrupole_coupling_size_MHz": 23.6, "highest_NQR_line_MHz": 6.34}, "Ru3": {"Vzz_1e21_V_per_m2": 4.03, "asymmetry": 0.28, "Vzz_axis": "at 71° to its shortest bond (to Si)", "isotope": "101Ru", "quadrupole_coupling_size_MHz": 44.9, "highest_NQR_line_MHz": 13.3}, "Si1": {"Vzz_1e21_V_per_m2": -4.81, "asymmetry": 0.91}, "Si2": {"Vzz_1e21_V_per_m2": 3.81, "asymmetry": 0.76}, "Si3": {"Vzz_1e21_V_per_m2": -4.14, "asymmetry": 0.42}, "Si4": {"Vzz_1e21_V_per_m2": -3.02, "asymmetry": 0.83}, "Si5": {"Vzz_1e21_V_per_m2": 2.54, "asymmetry": 0.67}}}, "structure": {"cell": {"a": 18.972, "b": 5.35, "c": 13.303, "beta": 127.75}, "sites": [["Zr", "8f", 0.0736, 0.127, 0.1485], ["Zr", "8f", 0.1666, 0.3732, 0.8627], ["Ru", "8f", 0.0213, 0.3905, 0.915], ["Ru", "8f", 0.1237, 0.1396, 0.4342], ["Ru", "8f", 0.2379, 0.0897, 0.7205], ["Si", "4e", 0, 0.3699, 0.25], ["Si", "4e", 0, 0.8795, 0.25], ["Si", "8f", 0.1132, 0.3598, 0.6051], ["Si", "8f", 0.1701, 0.2443, 0.065], ["Si", "8f", 0.2356, 0.1235, 0.3961]], "relaxed_in": "r²SCAN", "starting_structure": "a calculated one from the Materials Project"}, "ground_state": {"method": "r²SCAN", "program": "dft", "energy_above_hull_meV_per_atom": 0, "magnetic_order": "none"}, "notes_on_the_results": {"notes": ["By Löwdin's projections, Ru1's d orbitals hold 7.55 electrons, and dxy + dx²−y² − (dxz + dyz)/2 − dz² is +0.01, with z along the axis of Vzz; Ru2's d orbitals hold 7.52 electrons, and dxy + dx²−y² − (dxz + dyz)/2 − dz² is +0.02, with z along the axis of Vzz; Ru3's d orbitals hold 7.50 electrons, and dxy + dx²−y² − (dxz + dyz)/2 − dz² is 0.00, with z along the axis of Vzz. These counts move charge from anions to cations, so they compare only between sites with like neighbours, and to about 0.03 electron. A positive imbalance makes Vzz more positive, but uneven p orbitals, which aren't counted, often outweigh it.", "At Zr1, Zr2, Si1, Si2, Si3, Si4 and Si5, a coarser mesh of k-points may change the gradient by up to a quarter, or by 0.04 × 10²¹ V/m² where it is small.", "Where the asymmetry is near 1, Vzz's sign and axis say little."]}, "run_times": {"this_property": ["r²SCAN single point with electric field gradients, 2 runs (36 atoms): 41 s (120 k-points) and 47 s (200 k-points) on 16 vCPUs (AMD EPYC).", "r²SCAN single point (36 atoms, 180 k-points): 64 s on 16 vCPUs (AMD EPYC).", "Together these used 41 vCPU-minutes."]}}